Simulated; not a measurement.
{"formula": "Na2Cu2ThSe4", "space_group": "C2/m", "property": "Bader charges", "method": {"name": "r²SCAN, with Bader's analysis of the density", "program": "our DFT code", "known_error": "In our tests on over 100 crystals, our DFT code's and VASP's mean charges of an element differed by 0.01 e in the median, and by about 0.3 e at most, in perchlorates, where our DFT code's match a calculation with all the electrons."}, "notes": ["Sites are numbered by element in the order of the structure's list, and are given only where an element's atoms differ by 0.05 e or more.", "A Bader charge is not an oxidation state: in a salt it's usually smaller, and in an alloy it also counts how the atoms share the space.", "Our own script averages the atoms' charges, and gives any maximum of the density on a bond between two like atoms of a non-metal or metalloid to those atoms.", "The values leave out spin–orbit coupling.", "The remaining notes are on the crystal's structure and ground state.", "r²SCAN puts Cu's and Ag's filled d levels too high, so such a compound's gap is typically 0.6 to 1.1 eV too narrow, and can close."], "structure": {"cell": {"a": 14.75, "b": 4.07, "c": 7.648, "beta": 113.65}, "sites": [["Na", "4i", 0.1353, 0, 0.5722], ["Cu", "4i", 0.3136, 0, 0.0035], ["Th", "2a", 0, 0, 0], ["Se", "4i", 0.2137, 0, 0.205], ["Se", "4i", 0.4836, 0, 0.2568]], "relaxed_in": "r²SCAN", "starting_structure": "a calculated one from the Alexandria database"}, "values": {"mean_charges_e": {"Na": 0.87, "Cu": 0.32, "Th": 2.17, "Se": -1.14}, "charges_of_unlike_sites_e": {"Se1": -1.08, "Se2": -1.2}, "mean_basin_volumes_Å3": {"Na": 10.4, "Cu": 14.4, "Th": 21.2, "Se": 34.8}}, "ground_state": {"method": "r²SCAN", "program": "our DFT code", "energy_above_hull_meV_per_atom": 25, "magnetic_order": "none"}, "run_times": {"this_property": ["Our DFT code, r²SCAN single point with Bader charges (9 atoms, 200 k-points): 38 s on 4 vCPUs (Intel Xeon)."]}}